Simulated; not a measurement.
{"formula": "Ca2VWO6", "space_group": "I4/m", "property": "relaxed structure and formation energy", "method": {"name": "r²SCAN+U (U = 1 eV on V and 3 eV on W)", "program": "dft", "known_error": "On oxides and halides with a U in our tests, it missed measured formation enthalpies by 0.03 eV per atom and volumes by 1% on average. Its competing phases and elements may have used any of our builds. Put on one zero, their energies agreed within 0.13 meV per atom in nine of ten, but about one magnetic run in fifty ended in another state."}, "notes": ["A learned potential took the relaxation's first steps, and DFT finished it. No distortion of lower symmetry was looked for, except any that an order of spins or orbitals brings, so the crystal may be unstable against one.", "The values with spin–orbit coupling rest on a further run, with no atom moved and the spins started along c. All the others leave it out.", "The hull is built from a list of measured and predicted phases of these elements, in the same method. Most of those were relaxed by a learned potential and then loosely by DFT, which in a few left the potential's cell as it was.", "The energies of the metals with a U, and of O₂, F₂ and Cl₂, each have a shift that is fitted to measured formation enthalpies.", "A label such as O1 counts that element's sites, in the structure's order.", "The formation energy is relative to fcc Ca, V's fitted energy, W's fitted energy and O₂'s fitted energy.", "Its gap is called direct or indirect in the zone of the magnetic cell, which is twice as large as the crystal's primitive cell and folds its bands.", "The formation energy isn't corrected for spin–orbit coupling.", "The gap in r²SCAN+U may be too narrow, but a U on Mo or W can also open a gap in a crystal that is really a metal.", "The magnetic orders were compared without spin–orbit coupling, which is strong on W, and can change which is lowest.", "r²SCAN+U can choose the wrong magnetic order, or give one to a crystal that really has none."], "caution": "Some of these results are doubtful; see the notes after them.", "values": {"formation_energy_eV_per_atom": -2.812, "energy_above_hull_meV_per_atom": 37, "band_gap_eV": 1.21, "gap_is_direct": false, "least_direct_gap_eV": 1.27, "density_g_per_cm3": 5.87, "volume_Å3_per_atom": 11.62, "magnetic_order": "antiferromagnetic", "kind_of_order_is_decided_in_this_method": true, "net_moment_μB_per_formula_unit": 0.0, "band_gap_with_spin_orbit_eV": 1.21, "dimensions_of_bonding": 3, "is_polar": false, "nearest_neighbours_Å": {"W–O": 1.9, "V–O": 1.97, "Ca–O": 2.44}, "neighbours": {"Ca": "12 O (4 at 2.44, 4 at 2.73 and 4 at 3.10 Å) [distorted CaO₁₂ cuboctahedron]", "V": "6 O (4 at 1.97 and 2 at 2.01 Å) [VO₆ octahedron]", "W": "6 O (2 at 1.90 and 4 at 2.00 Å) [WO₆ octahedron]", "O1": "1 W at 1.90 Å, 1 V at 2.01 Å (W–O–V 180°) and 4 Ca at 2.73 Å", "O2": "1 V at 1.97 Å, 1 W at 2.00 Å (V–O–W 152°) and 4 Ca (2 at 2.44 and 2 at 3.10 Å)"}, "shortest_distances_of_other_pairs_Å": {"Ca–V": 3.35, "Ca–W": 3.35, "Ca–Ca": 3.85, "V–W": 3.85}, "lowest_mixture_of_other_formulas": [{"formula": "CaV2O4", "space_group": "P2_1/c", "share_of_atoms": 0.35, "formation_energy_eV_per_atom": -2.81, "structure_is_from": "the Materials Project"}, {"formula": "Ca3WO6", "space_group": "R-3", "share_of_atoms": 0.333, "formation_energy_eV_per_atom": -3.064, "structure_is_from": "the Materials Project"}, {"formula": "CaWO4", "space_group": "I4_1/a", "share_of_atoms": 0.3, "formation_energy_eV_per_atom": -2.815, "structure_is_from": "the Materials Project"}, {"formula": "W", "share_of_atoms": 0.017}], "energy_above_that_mixture_meV_per_atom": 37}, "structure": {"cell": {"a": 5.451, "c": 7.818}, "sites": [["Ca", "4d", 0, 0.5, 0.25], ["V", "2a", 0, 0, 0], ["W", "2b", 0, 0, 0.5], ["O", "4e", 0, 0, 0.2572], ["O", "8h", 0.1869, 0.3097, 0]], "relaxed_in": "r²SCAN+U (U = 1 eV on V and 3 eV on W)", "before_relaxation": {"source": "a calculated one from the Open Quantum Materials Database", "space_group": "I4/m", "cell": {"a": 5.486, "c": 7.923}, "sites": [["Ca", "4d", 0, 0.5, 0.25], ["V", "2a", 0, 0, 0], ["W", "2b", 0, 0, 0.5], ["O", "4e", 0, 0, 0.2568], ["O", "8h", 0.1905, 0.3301, 0]]}}, "notes_on_the_results": {"notes": ["Through its 12 O, Ca shares faces with 6 Ca, 4 V and 4 W, and corners with 12 Ca. Through its 6 O, V shares faces with 8 Ca, and corners with 6 W. Through its 6 O, W shares faces with 8 Ca, and corners with 6 V.", "Another structure of this formula, one from the Materials Project in space group P2_1/c, lies 34 meV per atom below the crystal. That structure has a formation energy of −2.847 eV per atom and 11.7 Å³ per atom, and is listed with 20 atoms in its primitive cell. On its own mesh of k-points, that structure's gap is 0.9 eV in r²SCAN+U (a full calculation may find another magnetic order, and a gap that differs by about 1 eV).", "The Ca₃WO₆ in the mixture lies 8 meV per atom below a measured form, which is in space group P2_1/c (COD 1563081).", "The lowest calculated mixture of competing phases rests on the fitted energy of W, with which that metal's compounds are usually off by 0.1 eV for each of its atoms, and seldom by over 0.3. Alloys and other metal-rich compounds of W are left out in r²SCAN+U, and one of them might lower the mixture.", "Occupations of the d shells' natural orbitals, out of 1 for each spin, with U = 1 eV on V and 3 eV on W: V, majority 0.95, 0.94, 0.29, 0.22, 0.19 and minority 0.24, 0.20, 0.13, 0.09, 0.08; W, majority 0.94, 0.38, 0.37, 0.35, 0.34 and minority 0.36, 0.35, 0.30, 0.27, 0.24.", "The electrons with a U may settle in several states, and this is the lowest that a search found in this cell."]}, "run_times": {"relaxation_and_ground_state": ["The learned potential PET-OMat, first guess at the structure, which DFT may not use (10 atoms): 9 s on 4 vCPUs (AMD EPYC).", "r²SCAN+U single point, 12 runs: from 7 s (10 atoms, 75 k-points, spin-polarised) to 18 s (10 atoms, 432 k-points, spin-polarised) on 4 vCPUs (AMD EPYC), summing to 2.4 min.", "r²SCAN+U single point, 5 runs (spin-polarised): from 9 s (10 atoms, 8×8×8 k-mesh) to 20 s (20 atoms, 108 k-points, light settings) on 16 vCPUs, summing to 65 s.", "r²SCAN+U search for the lowest filling of the orbitals, 2 runs (spin-polarised, light settings): 10 s (20 atoms, 16 k-points) and 67 s (10 atoms, 3×3×3 k-mesh) on 4 vCPUs (AMD EPYC).", "r²SCAN+U relaxation, 2 runs (spin-polarised, 7 steps): 12 s (10 atoms, 144 k-points) and 15 s (20 atoms, 36 k-points) on 16 vCPUs (AMD EPYC).", "r²SCAN+U single point with band energies, 3 runs (20 atoms, spin-polarised): from 10 s (30 k-points, bands at 13 k-points) to 26 s (216 k-points, bands at 87 k-points) on 16 vCPUs (AMD EPYC), summing to 53 s.", "r²SCAN+U+SOC single point with band energies (20 atoms, 30 k-points, bands at 13 k-points): 25 s on 16 vCPUs (AMD EPYC).", "Together these used 60 vCPU-minutes."]}}